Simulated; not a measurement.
{"formula": "Mg4Ga3", "space_group": "P-3", "property": "electric field gradients and quadrupole couplings", "method": {"name": "r²SCAN", "program": "dft", "known_error": "In our tests on 74 crystals, 83 quadrupole couplings of various elements lay typically 10% from the measured ones, and within 25% four times in five, though small ones can be far off."}, "notes": ["The gradients are for atoms at rest. Vzz is the tensor's principal value of largest size. A coupling is the size of eQVzz/h, for the isotope's tabulated quadrupole moment Q (Stone, IAEA, INDC(NDS)-0833, 2021). A site's number counts its element's sites in the structure's order."], "caution": "Some of these results are doubtful; see the notes after them.", "values": {"sites": {"Mg1": {"Vzz_1e21_V_per_m2": 0.89, "asymmetry": 0.09, "isotope": "25Mg", "quadrupole_coupling_size_MHz": 4.28, "highest_NQR_line_MHz": 1.28}, "Mg2": {"Vzz_1e21_V_per_m2": -0.64, "asymmetry": 0.76, "isotope": "25Mg", "quadrupole_coupling_size_MHz": 3.08, "highest_NQR_line_MHz": 0.849}, "Ga1": {"Vzz_1e21_V_per_m2": 10.1, "asymmetry": 0.0, "Vzz_axis": "along c", "isotope": "69Ga", "quadrupole_coupling_size_MHz": 41.9, "highest_NQR_line_MHz": 21.0}, "Ga2": {"Vzz_1e21_V_per_m2": 4.53, "asymmetry": 0.0, "Vzz_axis": "along c", "isotope": "69Ga", "quadrupole_coupling_size_MHz": 18.7, "highest_NQR_line_MHz": 9.37}, "Ga3": {"Vzz_1e21_V_per_m2": 7.71, "asymmetry": 0.12, "Vzz_axis": "along c", "isotope": "69Ga", "quadrupole_coupling_size_MHz": 31.9, "highest_NQR_line_MHz": 16.0}}}, "structure": {"cell": {"a": 11.686, "c": 3.464}, "sites": [["Mg", "6g", 0.0148, 0.2333, 0.2508], ["Mg", "6g", 0.119, 0.4996, 0.7542], ["Ga", "1a", 0, 0, 0], ["Ga", "2d", "1/3", "2/3", 0.2583], ["Ga", "6g", 0.1436, 0.7163, 0.2541]], "relaxed_in": "r²SCAN", "starting_structure": "a calculated one from the Alexandria database"}, "ground_state": {"method": "r²SCAN", "program": "dft", "energy_above_hull_meV_per_atom": 39, "magnetic_order": "none"}, "notes_on_the_results": {"notes": ["At Ga2, a coarser mesh of k-points changes the gradient by 6%.", "By Löwdin's projections, Ga1's p orbital along the axis of Vzz holds 0.87 electrons, and the two across it 1.29 each on average; Ga2's p orbital along the axis of Vzz holds 0.92 electrons, and the two across it 0.91 each on average; Ga3's p orbital along the axis of Vzz holds 0.91 electrons, and the two across it 1.18 each on average. These counts move charge from anions to cations, so they compare only between sites with like neighbours, and to about 0.03 electron. In our tests such counts followed large changes of a gradient, but not always those of about 10%.", "At Mg1 and Mg2, a coarser mesh of k-points may change the gradient by up to a quarter, or by 0.04 × 10²¹ V/m² where it is small."]}, "run_times": {"this_property": ["r²SCAN single point with electric field gradients, 2 runs (21 atoms): 32 s (288 k-points) and 35 s (486 k-points) on 16 vCPUs (Intel Xeon).", "r²SCAN single point (21 atoms, 288 k-points): 42 s on 16 vCPUs (Intel Xeon).", "Together these used 29 vCPU-minutes."]}}